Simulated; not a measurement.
{"formula": "Cs2AgCl5", "space_group": "I4mm", "property": "refractive index and optical absorption", "method": {"name": "r²SCAN+rVV10 by independent particles, moved to HSE06's gap, without excitons, local fields, phonons or spin–orbit coupling", "program": "dft", "known_error": "In our tests on 54 crystals with direct gaps over 1.2 eV, it missed the refractive index measured below the gap by 3% on average, while Abbe numbers were about a quarter too high, and absorption near the edge was often only half the measured."}, "caution": "Some of these results are doubtful; see the notes after them.", "structure": {"cell": {"a": 7.214, "c": 9.885}, "sites": [["Cs", "4b", 0, 0.5, 0], ["Ag", "2a", 0, 0, 0.2306], ["Cl", "2a", 0, 0, 0.9488], ["Cl", "8c", 0.2297, 0.2297, 0.2536]], "relaxed_in": "r²SCAN+rVV10", "starting_structure": "a calculated one from the Alexandria database"}, "values": {"refractive_index_at_long_wavelengths": 2.44, "electronic_permittivity": 6.07, "refractive_index_at_589_nm": 0.31, "refractive_index_at_589_nm_by_polarisation": {"across c": 0.3, "along c": 0.35}, "birefringence_at_long_wavelengths": 0.742, "birefringence_at_589_nm": 0.049, "abbe_number": null, "onset_of_direct_absorption_at_1_per_μm_eV": 1.27, "onset_above_band_gap_eV": 0.23, "onset_of_direct_absorption_at_10_per_μm_eV": 1.32, "direct_absorption_at_589_nm_per_μm": 20, "efficiency_of_an_ideal_solar_cell_0.5_μm_thick_by_direct_absorption_percent": 24.5}, "ground_state": {"method": "r²SCAN+rVV10", "program": "dft", "energy_above_hull_meV_per_atom": 59, "magnetic_order": "none"}, "notes_on_the_results": {"notes": ["Every transition is moved up by 0.55 eV, which makes the least direct gap 1.27 eV, as in HSE06. The band gap in HSE06 is 1.04 eV, and without phonons nothing is absorbed between the two.", "The transition across r²SCAN+rVV10's least direct gap, at Γ, is forbidden or nearly so: its Kane energy 2|p|²/m is under 0.01 eV. The first transition at that point whose mean Kane energy is 1 eV or more lies 2.97 eV higher. But absorption is strong just above that gap, so the transition across the least direct gap doesn't describe the edge.", "Up to 8 eV, the mean ε₂, smoothed by 0.1 eV, has peaks of 12 at 1.5 eV, 2.4 at 2.6 eV, 4.6 at 4.0 eV and 0.49 at 5.5 eV.", "Light of 589 nm lies above the direct gap, so the index there is the real part of a complex one, which we haven't tested and which can change fast with the wavelength. The mean index rises by 0.9809 from 656 to 486 nm, for an Abbe number of -0.7, which doesn't count, since the crystal absorbs at or near those wavelengths.", "The mean indices, the absorption, its onsets and the efficiency are from n and k averaged over the three principal polarisations, whose permittivities are the eigenvalues of the complex tensor. The electronic permittivity is the mean of those eigenvalues in the static limit, and so needn't be the mean index squared. At 589 nm the three polarisations have indices of 0.30, 0.30 and 0.35, and coefficients 4πk/λ of 29, 29 and 1.8 per μm. Where the polarisations differ much, a real film or powder can be far from their mean, depending on its grains' size and orientation. For the first and second polarisations, ε₁ is negative, and a flat face would reflect 67% of the light, so the coefficient says how fast light dies away inside the crystal, and not how much of a beam is absorbed. Strong transitions at lower photon energies push at least one polarisation's ε₁ near or below zero there. Local fields and those transitions' lifetimes would move and weaken that resonance, so the values at this wavelength are only rough.", "Sunlight (AM1.5G) offers 46.3 mA/cm² above the band gap of 1.04 eV, of which a film 500 nm thick on a mirror, with no reflection at its front, absorbs 35.9 by direct transitions. With only the radiative loss of a perfect absorber with that gap, a film's efficiency would be 24.5%.", "The onsets share the error of HSE06's gap. In our one test on a compound with trivalent Cu, Ag or Au, the mixed-valent AgO, HSE06's gap was a few tenths of an eV narrower than the measured one. But that measurement is probably of its wider, direct gap, so the test may show no error. HSE06 often overstates other metals' gaps between d levels.", "The remaining notes are on the crystal's structure and ground state.", "At its size, the gap in r²SCAN+rVV10 is typically 20 to 40% too narrow, by our tests, and can be under half the real one."]}, "run_times": {"this_property": ["HSE06 single point with band energies (8 atoms, 75 k-points, bands at 4 k-points): 30 s on 16 vCPUs (Intel Xeon).", "HSE06 single point (8 atoms, 75 k-points): 46 s on 16 vCPUs (Intel Xeon).", "r²SCAN+rVV10 single point with independent-particle optics (8 atoms, 5×5×5 k-mesh, 81 bands, k·p interpolation between the k-points): 40 s on 4 vCPUs (Intel Xeon).", "r²SCAN+rVV10 single point with independent-particle optics (8 atoms, 5×5×5 k-mesh, 1 k-point for the optics, 14 empty bands): 41 s on 4 vCPUs (Intel Xeon).", "Together these used 26 vCPU-minutes."]}}